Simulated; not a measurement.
{"formula": "Pd3S", "space_group": "Cmcm", "property": "lattice thermal conductivity", "of": {"temperature_K": 300}, "method": {"name": "the phonons' Boltzmann equation with three-phonon, four-phonon and isotope scattering but none by electrons, and wave-like tunnelling between branches, on forces from r²SCAN", "program": "The DFT code, phono3py 4.13 and FourPhonon 1.3, with our own scripts for the force constants", "known_error": "In our test on six metals, against the lattice's part in published calculations that have the electrons' scattering, three came within 15% and three were about 2 to 4 times too high, and four carbides and nitrides that we checked for their high values were 4 to 9 times too high."}, "notes": ["The conductivity is a mean over directions, for the perfect lattice as it is at 0 K, whether or not that survives to this temperature.", "The force constants were fitted to the forces in 140 randomly displaced supercells, without the long-range forces of Born charges, which need a gap.", "In r²SCAN the crystal has no gap, or one of under 0.1 eV. Heat that electrons carry, which is most of a good metal's, is left out, and so is their scattering of phonons. In our test, InAs, InSb and black phosphorus, whose calculated gaps are under 0.1 eV, came within 13% of their measured conductivities. Cu, TiC and θ-TaN came within 15% of the lattice's part in published calculations that have that scattering, but W was 4 times as high. Al was about 2 to 3.5 times as high as published even without it.", "The strongest bonds set the cubic forces' share, which says little of a loosely held atom.", "The carriers' medians are weighted by the heat that each mode carries, and that of the free path needn't be the product of the other two. These medians follow whichever modes still carry the heat, so more scattering can raise them.", "Branches are counted from the lowest at each wavevector.", "The phonons' mesh has 1,386 wavevectors, and a listed mode's share of the heat is that of all its equivalent wavevectors together. The modes nearest Γ also stand for the longer waves that the mesh misses, so their shares, and those of the lowest frequencies, depend on the mesh.", "Tunnelling between branches is in the conductivity, and is left out of the shares of the heat and of the medians. Tunnelling isn't calculated again for any figure in grains, with one isotope or without four-phonon scattering.", "The grains' walls are taken to scatter every phonon.", "The heat capacity and the diffusivity too are the vibrations' alone.", "The supercells' electrons are smeared by 0.2 eV, which weakens any anomaly that comes from the Fermi surface.", "Wavevectors q are in the reciprocal axes of the conventional cell."], "structure": {"cell": {"a": 7.357, "b": 5.352, "c": 6.411}, "sites": [["Pd", "4a", 0, 0, 0], ["Pd", "8g", 0.1942, 0.3452, 0.25], ["S", "4c", 0, 0.6919, 0.25]], "relaxed_in": "r²SCAN", "starting_structure": "a calculated one from the Materials Project"}, "values": {"conductivity_W_per_m_K": 2.4, "conductivity_by_axis_W_per_m_K": {"a": 2.6, "b": 2.9, "c": 1.9}, "isotopically_pure_conductivity_W_per_m_K": 2.5, "conductivity_in_100_nm_grains_W_per_m_K": 1.9, "lattice_thermal_diffusivity_mm2_per_s": 1.0, "isochoric_heat_capacity_MJ_per_m3_K": 2.45, "heat_carriers": {"median_free_path_nm": 15, "median_speed_km_per_s": 2.0, "median_lifetime_ps": 6.0, "percent_of_heat_capacity_that_carries_half_the_heat": 1.1}, "frequency_below_which_heat_is_carried_cm-1": {"50%": 45, "90%": 119}, "percent_of_heat_by_frequency_cm-1": {"0 to 20": 14, "20 to 40": 30, "40 to 60": 20, "60 to 80": 11, "80 to 100": 10, "100 to 120": 6, "120 to 140": 3, "140 to 160": 2, "over 160": 5}, "percent_of_heat_by_branch": {"1": 20, "2": 20, "3": 28, "4": 5, "5": 3, "6": 5, "7 to 24": 20}, "modes_that_carry_the_most_heat": [{"branch": 3, "at": "q = (1/7, 0, 0)", "equivalent_wavevectors": 2, "frequency_cm-1": 32, "speed_km_per_s": 4.8, "lifetime_ps": 36, "percent_of_heat": 3.6}, {"branch": 3, "at": "q = (0, 0, 1/9)", "equivalent_wavevectors": 2, "frequency_cm-1": 19, "speed_km_per_s": 3.3, "lifetime_ps": 89, "percent_of_heat": 3.5}, {"branch": 3, "at": "q = (0, 1/11, 1/9)", "equivalent_wavevectors": 4, "frequency_cm-1": 36, "speed_km_per_s": 4.5, "lifetime_ps": 24, "percent_of_heat": 3.2}, {"branch": 3, "at": "q = (0, 1/11, 0)", "equivalent_wavevectors": 2, "frequency_cm-1": 30, "speed_km_per_s": 5.1, "lifetime_ps": 31, "percent_of_heat": 2.9}, {"branch": 3, "at": "q = (1/7, 1/11, 1/9)", "equivalent_wavevectors": 8, "frequency_cm-1": 48, "speed_km_per_s": 4.4, "lifetime_ps": 11, "percent_of_heat": 2.4}, {"branch": 3, "at": "q = (1/7, 1/11, 0)", "equivalent_wavevectors": 4, "frequency_cm-1": 44, "speed_km_per_s": 4.8, "lifetime_ps": 16, "percent_of_heat": 2.4}, {"branch": 3, "at": "q = (1/7, 0, 1/9)", "equivalent_wavevectors": 4, "frequency_cm-1": 38, "speed_km_per_s": 4.5, "lifetime_ps": 14, "percent_of_heat": 1.8}, {"branch": 2, "at": "q = (0, 0, 1/9)", "equivalent_wavevectors": 2, "frequency_cm-1": 12, "speed_km_per_s": 2.1, "lifetime_ps": 83, "percent_of_heat": 1.3}], "heat_capacity_weighted_anharmonic_linewidth_percent_of_frequency": 3.3, "cubic_forces_at_classical_thermal_displacements_percent_of_harmonic": 23, "four_phonon_percent_of_heat_carrying_phonons_scattering": 11, "tunnelling_percent_of_conductivity": 7}, "ground_state": {"method": "r²SCAN", "program": "dft", "energy_above_hull_meV_per_atom": 0, "magnetic_order": "none"}, "notes_on_the_results": {"notes": ["The conductivity would be 13% higher without four-phonon scattering, and unchanged in the relaxation-time approximation.", "Our own correction for the longest sound waves, which phono3py's mesh samples poorly, gives 12% of the conductivity.", "A separate calculation of its harmonic spectrum, by frozen waves, found no imaginary mode at its own wavevectors."]}, "run_times": {"this_property": ["Drawing of randomly displaced supercells: 1 s on 4 vCPUs (AMD EPYC).", "r²SCAN single point, 144 runs: from 12 s (24 atoms, 48 k-points) to 3.6 min (40 atoms, 96 k-points) on 16 vCPUs, summing to 2.3 h.", "phono3py and FourPhonon, phonon Boltzmann transport with three-phonon scattering and randomly sampled four-phonon processes, after a fit of force constants to given forces (8 atoms, 1,386 three-phonon q-points): 4.9 min on 16 vCPUs (AMD EPYC).", "Together these used 38 vCPU-hours."]}}